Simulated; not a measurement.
{"formula": "K2NbI2Br4", "space_group": "C2/m", "property": "band gap", "method": {"name": "HSE06, without phonons or spin–orbit coupling", "program": "dft", "known_error": "In our one test on a magnet of a 4d or 5d metal HSE06's gap was about 2 eV wider than the measured one, and in 44 magnetic insulators of 3d metals it missed by 0.7 eV on average."}, "notes": ["Whether the gap is direct is judged in the zone of the magnetic cell, which is twice as large as the crystal's primitive cell and folds its bands.", "Spin–orbit coupling, which is left out, may narrow this gap.", "In our tests on 207 iodides, it took 0.2 eV off the gap in the median, and up to 0.5.", "An atomic sphere holds only a third to three quarters of a 4d or 5d ion's spin.", "The remaining notes are on the crystal's structure and ground state.", "r²SCAN+rVV10 can choose the wrong magnetic order, or give one to a crystal that really has none."], "structure": {"cell": {"a": 9.954, "b": 11.053, "c": 7.465, "beta": 131.95}, "sites": [["K", "4g", 0, 0.2261, 0], ["Nb", "2c", 0, 0, 0.5], ["I", "4i", 0.297, 0, 0.9998], ["Br", "4h", 0, 0.2356, 0.5], ["Br", "4i", 0.213, 0, 0.4227]], "relaxed_in": "r²SCAN+rVV10", "starting_structure": "a calculated one, made by putting other elements into a structure from the Materials Project or the Crystallography Open Database and relaxing it with the learned potential PET-OMat"}, "values": {"band_gap_eV": 1.53, "gap_type": "indirect, but nearly direct", "least_direct_gap_eV": 1.55, "band_gap_with_spin_orbit_eV": null, "sizes_of_the_largest_moments_within_atomic_spheres_μB": {"Nb": 0.69}}, "ground_state": {"method": "r²SCAN+rVV10", "program": "dft", "energy_above_hull_meV_per_atom": 12, "band_gap_eV": 0.51, "band_gap_with_spin_orbit_eV": 0.49, "magnetic_order": "antiferromagnetic"}, "notes_on_the_results": {"notes": ["HSE06 with spin–orbit coupling isn't set up here for magnets. The change that the coupling makes in r²SCAN+rVV10 would leave a gap of 1.51 eV, but what it does to this partly filled shell there needn't hold in HSE06."]}, "run_times": {"this_property": ["HSE06 single point with band energies (18 atoms, 16 k-points, bands at 5 k-points, spin-polarised): 59 s on 32 vCPUs (Intel Xeon)."]}}